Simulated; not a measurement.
{"formula": "VCrMnSi", "space_group": "F-43m", "property": "Bader charges", "method": {"name": "r²SCAN, with Bader's analysis of the density", "program": "our DFT code", "known_error": "In our tests on over 100 crystals, our DFT code's and VASP's mean charges of an element differed by 0.01 e in the median, and by about 0.3 e at most, in perchlorates, where our DFT code's match a calculation with all the electrons."}, "notes": ["A Bader charge is not an oxidation state: in a salt it's usually smaller, and in an alloy it also counts how the atoms share the space.", "Our own script averages the atoms' charges, and gives any maximum of the density on a bond between two like atoms of a non-metal or metalloid to those atoms.", "Electrons between the atoms, as in an electride, count as an atom's unless the density has a maximum there.", "The remaining notes are on the crystal's structure and ground state.", "r²SCAN puts the magnetic metals Cr, Fe and Co too low in energy beside many of their compounds, so one that has been made can seem unstable, most of all where that element is among its competing phases.", "r²SCAN can give a metal moments that are too large, or that the real one lacks, and can choose the wrong order."], "values": {"mean_charges_e": {"V": 0.78, "Cr": 0.22, "Mn": -0.25, "Si": -0.75}, "mean_basin_volumes_Å3": {"V": 9.8, "Cr": 10.9, "Mn": 11.9, "Si": 14.4}}, "structure": {"cell": {"a": 5.728}, "sites": [["V", "4a", 0, 0, 0], ["Cr", "4c", 0.25, 0.25, 0.25], ["Mn", "4d", 0.75, 0.75, 0.75], ["Si", "4b", 0.5, 0.5, 0.5]], "relaxed_in": "r²SCAN", "starting_structure": "a calculated one from the Open Quantum Materials Database"}, "ground_state": {"method": "r²SCAN", "program": "our DFT code", "energy_above_hull_meV_per_atom": 16, "magnetic_order": "ferrimagnetic"}, "run_times": {"this_property": ["Our DFT code, r²SCAN single point with Bader charges (4 atoms, 16×16×16 k-mesh, spin-polarised): 1.7 min on 4 vCPUs (Intel Xeon)."]}}